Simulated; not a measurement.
{"material": "amorphous Be₀.₈Ti₀.₂O₁.₂ on 4H-SiC", "family": "amorphous insulators on GaN and silicon carbide", "design": {"channel": "4H-SiC", "host": "Be", "guest": "Ti", "share": 0.2, "nitrogen": 0}, "what": "one periodic stack of amorphous Be₀.₈Ti₀.₂O₁.₂ and 4H-SiC(0001), with two interfaces", "formula": "Be44Ti11C120H24O78Si120", "method": "Quenched from the melt with the learned potential PET-MAD, and partly relaxed in r²SCAN with the channel's inner planes held. The barriers use this stack's line-up, HSE06 edges for the channel, and dielectric-dependent PBE0 edges for the vibrating glass. The channel is two mirrored halves, whose backs are capped with hydrogen and face each other across a gap.", "check_against_measurements": {"summary": "Barriers for holes were compared with 18 photoemission values from three groups, mostly of simple oxides on GaN. A change of insulator within one group's values was 0.63 eV off, against 1.03 eV for predicting no change, but among the metal oxides alone it was hardly better than predicting no change. Barriers for electrons failed the same check (1.6 eV off, no better than no change), and oxynitrides, the interface's own dipole and the other properties are unchecked.", "properties": {"barrier for holes": {"bar": "missed, with an error in a change of 0.63 eV, where 0.5 was allowed and predicting no change gives 1.03", "least_change_taken_as_resolved": "0.65 eV"}}, "failed": {"barrier for electrons": "an error in a change of 1.63 eV, against a bar of 0.50 and 1.60 for predicting no change"}}, "known_limit": "Against 12 measured cases on GaN and SiC, ten of this method's conduction edges were within about 0.8 eV, as often high as low. MgO's was about 3 eV too low, and that of an oxide of Al and Ti 1.5 eV too high. So a change in the barrier for electrons between insulators was no better than predicting none.", "caveats": ["By our own rule, a cell is partly crystallised if its cations' strongest Bragg peak is over half a perfect crystal's. Glassy ones have 0.15 to 0.4 of it, and some lie between.", "The hybrid's gaps of these glasses can miss those of real films by about 2 eV either way. Silica's is 9.9 eV against a measured 8.9 (Afanas'ev and Stesmans, 2000), and MgO's barriers on GaN are 2.3 eV for holes and 0.1 for electrons, against a measured 1.2 and 2.8 (Supardan and colleagues, 2019)."], "quench_ps": 14.4, "partly_crystallised": false, "strongest_bragg_peak_of_the_cations": 0.156, "barriers_ev": {"electrons": -0.14, "holes": 3.132}, "r2scan_gap_at_one_k_point_ev": 0.523, "largest_force_left_ev_angstrom": 0.111, "structure_from_learned_potential": {"lattice_angstrom": [[9.228, 5.328, 0.0], [-9.228, 5.328, 0.0], [0.0, 0.0, 43.678]], "sites_fractional": [["Si", 0.0054, 0.5008, 0.6277], ["Si", 0.1617, 0.8358, 0.6265], ["Si", 0.9993, 0.0013, 0.6255], ["Si", 0.1694, 0.3342, 0.6266], ["Si", 0.3334, 0.6771, 0.6293], ["Si", 0.3332, 0.172, 0.6285], ["Si", 0.5066, 0.5054, 0.6279], ["Si", 0.6726, 0.8422, 0.6267], ["Si", 0.5036, 0.0044, 0.6267], ["Si", 0.6665, 0.3312, 0.6283], ["Si", 0.832, 0.6698, 0.6263], ["Si", 0.8416, 0.1714, 0.6261], ["C", 0.1664, 0.6701, 0.6133], ["C", 0.3335, 0.0028, 0.6142], ["C", 0.167, 0.168, 0.6123], ["C", 0.336, 0.5064, 0.6152], ["C", 0.5014, 0.8361, 0.6136], ["C", 0.5017, 0.3358, 0.6133], ["C", 0.6682, 0.6722, 0.6123], ["C", 0.8361, 0.0047, 0.6112], ["C", 0.6712, 0.1681, 0.6126], ["C", 0.8356, 0.5014, 0.6148], ["C", 0.998, 0.8347, 0.6114], ["C", 0.0047, 0.3374, 0.612], ["Si", 0.1665, 0.667, 0.5699], ["Si", 0.3333, 0.0008, 0.5702], ["Si", 0.1668, 0.167, 0.5695], ["Si", 0.334, 0.5016, 0.5707], ["Si", 0.5, 0.8333, 0.57], ["Si", 0.5002, 0.3336, 0.5703], ["Si", 0.6668, 0.6676, 0.5695], ["Si", 0.8336, 0.0007, 0.5689], ["Si", 0.6674, 0.1667, 0.5697], ["Si", 0.8336, 0.5, 0.5704], ["Si", 0.9994, 0.8334, 0.569], ["Si", 0.0006, 0.3339, 0.5693], ["C", 0.1667, 0.5, 0.5555], ["C", 0.3333, 0.8333, 0.5555], ["C", 0.1667, 1.0, 0.5555], ["C", 0.3333, 0.3333, 0.5555], ["C", 0.5, 0.6667, 0.5555], ["C", 0.5, 0.1667, 0.5555], ["C", 0.6667, 0.5, 0.5555], ["C", 0.8333, 0.8333, 0.5555], ["C", 0.6667, 1.0, 0.5555], ["C", 0.8333, 0.3333, 0.5555], ["C", 0.0, 0.6667, 0.5555], ["C", 0.0, 0.1667, 0.5555], ["Si", 0.1667, 0.5, 0.5121], ["Si", 0.3333, 0.8333, 0.5121], ["Si", 0.1667, 1.0, 0.5121], ["Si", 0.3333, 0.3333, 0.5121], ["Si", 0.5, 0.6667, 0.5121], ["Si", 0.5, 0.1667, 0.5121], ["Si", 0.6667, 0.5, 0.5121], ["Si", 0.8333, 0.8333, 0.5121], ["Si", 0.6667, 1.0, 0.5121], ["Si", 0.8333, 0.3333, 0.5121], ["Si", 0.0, 0.6667, 0.5121], ["Si", 0.0, 0.1667, 0.5121], ["C", 0.1667, 0.6667, 0.4977], ["C", 0.3333, 0.0, 0.4977], ["C", 0.1667, 0.1667, 0.4977], ["C", 0.3333, 0.5, 0.4977], ["C", 0.5, 0.8333, 0.4977], ["C", 0.5, 0.3333, 0.4977], ["C", 0.6667, 0.6667, 0.4977], ["C", 0.8333, 0.0, 0.4977], ["C", 0.6667, 0.1667, 0.4977], ["C", 0.8333, 0.5, 0.4977], ["C", 0.0, 0.8333, 0.4977], ["C", 0.0, 0.3333, 0.4977], ["Si", 0.1667, 0.6667, 0.4545], ["Si", 0.3333, 0.0, 0.4545], ["Si", 0.1667, 0.1667, 0.4545], ["Si", 0.3333, 0.5, 0.4545], ["Si", 0.5, 0.8333, 0.4545], ["Si", 0.5, 0.3333, 0.4545], ["Si", 0.6667, 0.6667, 0.4545], ["Si", 0.8333, 0.0, 0.4545], ["Si", 0.6667, 0.1667, 0.4545], ["Si", 0.8333, 0.5, 0.4545], ["Si", 0.0, 0.8333, 0.4545], ["Si", 0.0, 0.3333, 0.4545], ["C", 1.0, 0.5, 0.4402], ["C", 0.1667, 0.8333, 0.4402], ["C", 0.0, 0.0, 0.4402], ["C", 0.1667, 0.3333, 0.4402], ["C", 0.3333, 0.6667, 0.4402], ["C", 0.3333, 0.1667, 0.4402], ["C", 0.5, 0.5, 0.4402], ["C", 0.6667, 0.8333, 0.4402], ["C", 0.5, 1.0, 0.4402], ["C", 0.6667, 0.3333, 0.4402], ["C", 0.8333, 0.6667, 0.4402], ["C", 0.8333, 0.1667, 0.4402], ["Si", 1.0, 0.5, 0.3968], ["Si", 0.1667, 0.8333, 0.3968], ["Si", 0.0, 0.0, 0.3968], ["Si", 0.1667, 0.3333, 0.3968], ["Si", 0.3333, 0.6667, 0.3968], ["Si", 0.3333, 0.1667, 0.3968], ["Si", 0.5, 0.5, 0.3968], ["Si", 0.6667, 0.8333, 0.3968], ["Si", 0.5, 1.0, 0.3968], ["Si", 0.6667, 0.3333, 0.3968], ["Si", 0.8333, 0.6667, 0.3968], ["Si", 0.8333, 0.1667, 0.3968], ["C", 0.1667, 0.6667, 0.3824], ["C", 0.3333, 0.0, 0.3824], ["C", 0.1667, 0.1667, 0.3824], ["C", 0.3333, 0.5, 0.3824], ["C", 0.5, 0.8333, 0.3824], ["C", 0.5, 0.3333, 0.3824], ["C", 0.6667, 0.6667, 0.3824], ["C", 0.8333, 0.0, 0.3824], ["C", 0.6667, 0.1667, 0.3824], ["C", 0.8333, 0.5, 0.3824], ["C", 0.0, 0.8333, 0.3824], ["C", 0.0, 0.3333, 0.3824], ["H", 0.1667, 0.6667, 0.3579], ["H", 0.3333, 0.0, 0.3579], ["H", 0.1667, 0.1667, 0.3579], ["H", 0.3333, 0.5, 0.3579], ["H", 0.5, 0.8333, 0.3579], ["H", 0.5, 0.3333, 0.3579], ["H", 0.6667, 0.6667, 0.3579], ["H", 0.8333, 0.0, 0.3579], ["H", 0.6667, 0.1667, 0.3579], ["H", 0.8333, 0.5, 0.3579], ["H", 0.0, 0.8333, 0.3579], ["H", 0.0, 0.3333, 0.3579], ["Si", 0.9971, 0.4993, 0.0005], ["Si", 0.162, 0.833, 0.9995], ["Si", 0.9994, 0.0026, 0.0026], ["Si", 0.1613, 0.3353, 0.9986], ["Si", 0.3307, 0.6629, 0.9993], ["Si", 0.3267, 0.1612, 0.9982], ["Si", 0.4931, 0.4951, 0.9999], ["Si", 0.6724, 0.839, 0.998], ["Si", 0.4976, 0.0013, 0.9991], ["Si", 0.6676, 0.3397, 0.9981], ["Si", 0.8369, 0.67, 0.9998], ["Si", 0.8312, 0.1656, 0.9994], ["C", 0.166, 0.6671, 0.0134], ["C", 0.3299, 0.9978, 0.0143], ["C", 0.1667, 0.1715, 0.0142], ["C", 0.3289, 0.4983, 0.0148], ["C", 0.5002, 0.8321, 0.0124], ["C", 0.4971, 0.3297, 0.0129], ["C", 0.6656, 0.6669, 0.0124], ["C", 0.8317, 0.0004, 0.0155], ["C", 0.6657, 0.1705, 0.0131], ["C", 0.8324, 0.5013, 0.0145], ["C", 0.999, 0.8347, 0.0157], ["C", 0.9972, 0.3335, 0.0145], ["Si", 0.167, 0.6671, 0.0572], ["Si", 0.3326, 0.9997, 0.0572], ["Si", 0.1673, 0.1685, 0.0574], ["Si", 0.3321, 0.4993, 0.0576], ["Si", 0.5002, 0.8329, 0.0567], ["Si", 0.4994, 0.332, 0.0568], ["Si", 0.6667, 0.6672, 0.0567], ["Si", 0.8325, 0.9997, 0.0579], ["Si", 0.6666, 0.1679, 0.0568], ["Si", 0.8328, 0.4997, 0.0575], ["Si", 0.9998, 0.8334, 0.0581], ["Si", 0.9997, 0.3331, 0.0575], ["C", 0.1667, 0.5, 0.0719], ["C", 0.3333, 0.8333, 0.0719], ["C", 0.1667, 1.0, 0.0719], ["C", 0.3333, 0.3333, 0.0719], ["C", 0.5, 0.6667, 0.0719], ["C", 0.5, 0.1667, 0.0719], ["C", 0.6667, 0.5, 0.0719], ["C", 0.8333, 0.8333, 0.0719], ["C", 0.6667, 1.0, 0.0719], ["C", 0.8333, 0.3333, 0.0719], ["C", 0.0, 0.6667, 0.0719], ["C", 0.0, 0.1667, 0.0719], ["Si", 0.1667, 0.5, 0.1153], ["Si", 0.3333, 0.8333, 0.1153], ["Si", 0.1667, 1.0, 0.1153], ["Si", 0.3333, 0.3333, 0.1153], ["Si", 0.5, 0.6667, 0.1153], ["Si", 0.5, 0.1667, 0.1153], ["Si", 0.6667, 0.5, 0.1153], ["Si", 0.8333, 0.8333, 0.1153], ["Si", 0.6667, 1.0, 0.1153], ["Si", 0.8333, 0.3333, 0.1153], ["Si", 0.0, 0.6667, 0.1153], ["Si", 0.0, 0.1667, 0.1153], ["C", 0.1667, 0.6667, 0.1297], ["C", 0.3333, 0.0, 0.1297], ["C", 0.1667, 0.1667, 0.1297], ["C", 0.3333, 0.5, 0.1297], ["C", 0.5, 0.8333, 0.1297], ["C", 0.5, 0.3333, 0.1297], ["C", 0.6667, 0.6667, 0.1297], ["C", 0.8333, 0.0, 0.1297], ["C", 0.6667, 0.1667, 0.1297], ["C", 0.8333, 0.5, 0.1297], ["C", 0.0, 0.8333, 0.1297], ["C", 0.0, 0.3333, 0.1297], ["Si", 0.1667, 0.6667, 0.173], ["Si", 0.3333, 0.0, 0.173], ["Si", 0.1667, 0.1667, 0.173], ["Si", 0.3333, 0.5, 0.173], ["Si", 0.5, 0.8333, 0.173], ["Si", 0.5, 0.3333, 0.173], ["Si", 0.6667, 0.6667, 0.173], ["Si", 0.8333, 0.0, 0.173], ["Si", 0.6667, 0.1667, 0.173], ["Si", 0.8333, 0.5, 0.173], ["Si", 0.0, 0.8333, 0.173], ["Si", 0.0, 0.3333, 0.173], ["C", 1.0, 0.5, 0.1872], ["C", 0.1667, 0.8333, 0.1872], ["C", 0.0, 0.0, 0.1872], ["C", 0.1667, 0.3333, 0.1872], ["C", 0.3333, 0.6667, 0.1872], ["C", 0.3333, 0.1667, 0.1872], ["C", 0.5, 0.5, 0.1872], ["C", 0.6667, 0.8333, 0.1872], ["C", 0.5, 1.0, 0.1872], ["C", 0.6667, 0.3333, 0.1872], ["C", 0.8333, 0.6667, 0.1872], ["C", 0.8333, 0.1667, 0.1872], ["Si", 1.0, 0.5, 0.2306], ["Si", 0.1667, 0.8333, 0.2306], ["Si", 0.0, 0.0, 0.2306], ["Si", 0.1667, 0.3333, 0.2306], ["Si", 0.3333, 0.6667, 0.2306], ["Si", 0.3333, 0.1667, 0.2306], ["Si", 0.5, 0.5, 0.2306], ["Si", 0.6667, 0.8333, 0.2306], ["Si", 0.5, 1.0, 0.2306], ["Si", 0.6667, 0.3333, 0.2306], ["Si", 0.8333, 0.6667, 0.2306], ["Si", 0.8333, 0.1667, 0.2306], ["C", 0.1667, 0.6667, 0.245], ["C", 0.3333, 0.0, 0.245], ["C", 0.1667, 0.1667, 0.245], ["C", 0.3333, 0.5, 0.245], ["C", 0.5, 0.8333, 0.245], ["C", 0.5, 0.3333, 0.245], ["C", 0.6667, 0.6667, 0.245], ["C", 0.8333, 0.0, 0.245], ["C", 0.6667, 0.1667, 0.245], ["C", 0.8333, 0.5, 0.245], ["C", 0.0, 0.8333, 0.245], ["C", 0.0, 0.3333, 0.245], ["H", 0.1667, 0.6667, 0.2695], ["H", 0.3333, 0.0, 0.2695], ["H", 0.1667, 0.1667, 0.2695], ["H", 0.3333, 0.5, 0.2695], ["H", 0.5, 0.8333, 0.2695], ["H", 0.5, 0.3333, 0.2695], ["H", 0.6667, 0.6667, 0.2695], ["H", 0.8333, 0.0, 0.2695], ["H", 0.6667, 0.1667, 0.2695], ["H", 0.8333, 0.5, 0.2695], ["H", 0.0, 0.8333, 0.2695], ["H", 0.0, 0.3333, 0.2695], ["O", 0.3318, 0.3834, 0.8624], ["O", 0.6701, 0.7035, 0.7097], ["O", 0.3898, 0.9112, 0.7713], ["O", 0.5448, 0.5255, 0.7536], ["O", 0.0617, 0.3796, 0.7145], ["O", 0.021, 0.8498, 0.7106], ["Be", 0.4292, 0.8738, 0.6875], ["O", 0.9967, 0.5024, 0.9625], ["O", 0.9157, 0.6035, 0.9158], ["O", 0.8272, 0.6855, 0.6641], ["Be", 0.949, 0.3366, 0.744], ["O", 0.1684, 0.4952, 0.8469], ["O", 0.5176, 0.3921, 0.9069], ["O", 0.6634, 0.3063, 0.6645], ["Be", 0.1517, 0.9913, 0.9517], ["Be", 0.6134, 0.163, 0.6808], ["Be", 0.4677, 0.3881, 0.7278], ["Ti", 0.5933, 0.2548, 0.8756], ["Be", 0.1014, 0.2379, 0.9334], ["O", 0.3235, 0.7134, 0.6664], ["O", 0.823, 0.0004, 0.7128], ["O", 0.4692, 0.4826, 0.9634], ["Be", 0.8102, 0.4023, 0.7837], ["O", 0.1231, 0.8296, 0.6632], ["O", 0.1502, 0.5345, 0.9111], ["Be", 0.582, 0.5659, 0.9032], ["O", 0.0779, 0.6464, 0.7277], ["Be", 0.9934, 0.7528, 0.9373], ["O", 0.0661, 0.9108, 0.9178], ["O", 0.0248, 0.6359, 0.8582], ["O", 0.8589, 0.6663, 0.9627], ["O", 0.5563, 0.1842, 0.9163], ["Be", 0.811, 0.86, 0.7917], ["Ti", 0.9935, 0.7402, 0.7474], ["O", 0.3132, 0.8908, 0.708], ["O", 0.0299, 0.4819, 0.6652], ["O", 0.8282, 0.3702, 0.7495], ["Ti", 0.2424, 0.8998, 0.7984], ["O", 0.2317, 0.4121, 0.7655], ["O", 0.3945, 0.6903, 0.8697], ["O", 0.6626, 0.6249, 0.8729], ["Be", 0.425, 0.5794, 0.9475], ["Be", 0.9678, 0.832, 0.6764], ["Ti", 0.8371, 0.0503, 0.8447], ["O", 0.314, 0.5878, 0.718], ["Be", 0.8982, 0.5574, 0.883], ["O", 0.5796, 0.9335, 0.9135], ["O", 0.6644, 0.3928, 0.7882], ["Be", 0.1726, 0.8789, 0.6963], ["Be", 0.6719, 0.6225, 0.681], ["O", 0.2373, 0.0787, 0.8653], ["O", 0.909, 0.4549, 0.8124], ["Ti", 0.6187, 0.7054, 0.8432], ["O", 0.9474, 0.2432, 0.7705], ["Be", 0.5202, 0.8839, 0.7703], ["Be", 0.0761, 0.3397, 0.8355], ["O", 0.5805, 0.342, 0.7293], ["O", 0.8068, 0.604, 0.7465], ["O", 0.5315, 0.5193, 0.6645], ["O", 0.5286, 0.6578, 0.9205], ["Be", 0.7188, 0.6899, 0.7423], ["Be", 0.2327, 0.415, 0.7286], ["Be", 0.2712, 0.9515, 0.8643], ["Be", 0.8727, 0.0345, 0.9498], ["Be", 0.1667, 0.0576, 0.7692], ["Be", 0.5439, 0.3485, 0.8102], ["O", 0.1455, 0.3505, 0.9602], ["O", 0.1641, 0.3238, 0.6646], ["Be", 0.6748, 0.8436, 0.6993], ["O", 0.6703, 0.0135, 0.7624], ["O", 0.0036, 0.0077, 0.9651], ["O", 0.058, 0.7312, 0.7944], ["O", 0.3145, 0.9, 0.8344], ["O", 0.4403, 0.5951, 0.8219], ["Be", 0.316, 0.9237, 0.7421], ["O", 0.6842, 0.3753, 0.9598], ["O", 0.6655, 0.1526, 0.7123], ["O", 0.8458, 0.8454, 0.758], ["O", 0.9782, 0.9826, 0.6632], ["O", 0.5407, 0.8605, 0.7114], ["Be", 0.6777, 0.0247, 0.7261], ["Be", 0.8659, 0.3695, 0.8427], ["Be", 0.8141, 0.1012, 0.7787], ["O", 0.1338, 0.2553, 0.8162], ["O", 0.5123, 0.0108, 0.6643], ["O", 0.9101, 0.25, 0.8451], ["Be", 0.6535, 0.4563, 0.7568], ["O", 0.2158, 0.2374, 0.9115], ["Be", 0.1429, 0.509, 0.9472], ["O", 0.4798, 0.723, 0.7654], ["Ti", 0.4113, 0.5239, 0.782], ["O", 0.317, 0.6312, 0.9613], ["O", 0.7375, 0.7315, 0.8129], ["Be", 0.5594, 0.0542, 0.9326], ["O", 0.877, 0.1762, 0.6637], ["O", 0.3178, 0.3413, 0.7145], ["O", 0.2981, 0.8547, 0.8883], ["O", 0.8378, 0.0107, 0.804], ["O", 0.4073, 0.3545, 0.7999], ["O", 0.4953, 0.0027, 0.9628], ["Be", 0.095, 0.2486, 0.7778], ["Ti", 0.1639, 0.5911, 0.6996], ["Be", 0.6022, 0.8169, 0.9314], ["O", 0.579, 0.0891, 0.8624], ["Be", 0.3296, 0.5295, 0.8508], ["O", 0.4981, 0.2747, 0.8418], ["Be", 0.8587, 0.0235, 0.6769], ["O", 0.1402, 0.8387, 0.9623], ["O", 0.8356, 0.1489, 0.963], ["Be", 0.9284, 0.9931, 0.7391], ["Be", 0.2766, 0.283, 0.6821], ["O", 0.0728, 0.1106, 0.7559], ["O", 0.7015, 0.8653, 0.9601], ["Ti", 0.4862, 0.894, 0.8768], ["O", 0.2291, 0.0681, 0.8021], ["Be", 0.6886, 0.2873, 0.7298], ["Be", 0.3565, 0.3352, 0.895], ["Ti", 0.1915, 0.6379, 0.8784], ["Be", 0.9999, 0.615, 0.8219], ["O", 0.3195, 0.1844, 0.6651], ["Be", 0.0184, 0.3233, 0.6788], ["O", 0.9543, 0.9992, 0.8604], ["O", 0.9586, 0.1058, 0.918], ["Ti", 0.0764, 0.052, 0.895], ["O", 0.7845, 0.3969, 0.8696], ["O", 0.1852, 0.935, 0.7545], ["O", 0.7, 0.8769, 0.6634], ["O", 0.299, 0.1342, 0.9615], ["Be", 0.8572, 0.521, 0.948], ["Ti", 0.2876, 0.2334, 0.8331], ["Be", 0.4584, 0.7148, 0.7303], ["Be", 0.557, 0.313, 0.9344], ["O", 0.6518, 0.8946, 0.8526]]}, "structure_after_r2scan": {"lattice_angstrom": [[9.228, 5.328, 0.0], [-9.228, 5.328, 0.0], [0.0, 0.0, 43.678]], "sites_fractional": [["Si", 0.0076, 0.5, 0.6286], ["Si", 0.1626, 0.8342, 0.6263], ["Si", 0.0006, 0.9996, 0.6259], ["Si", 0.1703, 0.3323, 0.6268], ["Si", 0.335, 0.6733, 0.6287], ["Si", 0.3339, 0.1699, 0.6285], ["Si", 0.5064, 0.5036, 0.6282], ["Si", 0.6732, 0.8402, 0.6269], ["Si", 0.5026, 0.0015, 0.6271], ["Si", 0.6665, 0.3288, 0.6289], ["Si", 0.8312, 0.6673, 0.627], ["Si", 0.8423, 0.1699, 0.6266], ["C", 0.1677, 0.6688, 0.6136], ["C", 0.334, 0.0012, 0.6142], ["C", 0.1675, 0.1662, 0.6125], ["C", 0.3364, 0.5039, 0.615], ["C", 0.5024, 0.8347, 0.6137], ["C", 0.5025, 0.3347, 0.6136], ["C", 0.6684, 0.6704, 0.6126], ["C", 0.8371, 0.0033, 0.6117], ["C", 0.6711, 0.166, 0.6132], ["C", 0.8364, 0.4999, 0.6158], ["C", 0.9978, 0.8325, 0.6118], ["C", 0.0052, 0.3363, 0.6125], ["Si", 0.1665, 0.6666, 0.57], ["Si", 0.3334, 0.0005, 0.5702], ["Si", 0.1667, 0.1665, 0.5696], ["Si", 0.334, 0.5009, 0.5705], ["Si", 0.5003, 0.8331, 0.57], ["Si", 0.5004, 0.3334, 0.5704], ["Si", 0.6669, 0.6674, 0.5697], ["Si", 0.8339, 0.0006, 0.5691], ["Si", 0.6674, 0.1663, 0.5699], ["Si", 0.8339, 0.4998, 0.5707], ["Si", 0.9991, 0.833, 0.5692], ["Si", 0.0007, 0.3338, 0.5695], ["C", 0.1667, 0.5, 0.5555], ["C", 0.3333, 0.8333, 0.5555], ["C", 0.1667, 1.0, 0.5555], ["C", 0.3333, 0.3333, 0.5555], ["C", 0.5, 0.6667, 0.5555], ["C", 0.5, 0.1667, 0.5555], ["C", 0.6667, 0.5, 0.5555], ["C", 0.8333, 0.8333, 0.5555], ["C", 0.6667, 1.0, 0.5555], ["C", 0.8333, 0.3333, 0.5555], ["C", 0.0, 0.6667, 0.5555], ["C", 0.0, 0.1667, 0.5555], ["Si", 0.1667, 0.5, 0.5121], ["Si", 0.3333, 0.8333, 0.5121], ["Si", 0.1667, 1.0, 0.5121], ["Si", 0.3333, 0.3333, 0.5121], ["Si", 0.5, 0.6667, 0.5121], ["Si", 0.5, 0.1667, 0.5121], ["Si", 0.6667, 0.5, 0.5121], ["Si", 0.8333, 0.8333, 0.5121], ["Si", 0.6667, 1.0, 0.5121], ["Si", 0.8333, 0.3333, 0.5121], ["Si", 0.0, 0.6667, 0.5121], ["Si", 0.0, 0.1667, 0.5121], ["C", 0.1667, 0.6667, 0.4977], ["C", 0.3333, 0.0, 0.4977], ["C", 0.1667, 0.1667, 0.4977], ["C", 0.3333, 0.5, 0.4977], ["C", 0.5, 0.8333, 0.4977], ["C", 0.5, 0.3333, 0.4977], ["C", 0.6667, 0.6667, 0.4977], ["C", 0.8333, 0.0, 0.4977], ["C", 0.6667, 0.1667, 0.4977], ["C", 0.8333, 0.5, 0.4977], ["C", 0.0, 0.8333, 0.4977], ["C", 0.0, 0.3333, 0.4977], ["Si", 0.1667, 0.6667, 0.4545], ["Si", 0.3333, 0.0, 0.4545], ["Si", 0.1667, 0.1667, 0.4545], ["Si", 0.3333, 0.5, 0.4545], ["Si", 0.5, 0.8333, 0.4545], ["Si", 0.5, 0.3333, 0.4545], ["Si", 0.6667, 0.6667, 0.4545], ["Si", 0.8333, 0.0, 0.4545], ["Si", 0.6667, 0.1667, 0.4545], ["Si", 0.8333, 0.5, 0.4545], ["Si", 0.0, 0.8333, 0.4545], ["Si", 0.0, 0.3333, 0.4545], ["C", 1.0, 0.5, 0.4402], ["C", 0.1667, 0.8333, 0.4402], ["C", 0.0, 0.0, 0.4402], ["C", 0.1667, 0.3333, 0.4402], ["C", 0.3333, 0.6667, 0.4402], ["C", 0.3333, 0.1667, 0.4402], ["C", 0.5, 0.5, 0.4402], ["C", 0.6667, 0.8333, 0.4402], ["C", 0.5, 1.0, 0.4402], ["C", 0.6667, 0.3333, 0.4402], ["C", 0.8333, 0.6667, 0.4402], ["C", 0.8333, 0.1667, 0.4402], ["Si", 1.0, 0.5, 0.3968], ["Si", 0.1667, 0.8333, 0.3968], ["Si", 0.0, 0.0, 0.3968], ["Si", 0.1667, 0.3333, 0.3968], ["Si", 0.3333, 0.6667, 0.3968], ["Si", 0.3333, 0.1667, 0.3968], ["Si", 0.5, 0.5, 0.3968], ["Si", 0.6667, 0.8333, 0.3968], ["Si", 0.5, 1.0, 0.3968], ["Si", 0.6667, 0.3333, 0.3968], ["Si", 0.8333, 0.6667, 0.3968], ["Si", 0.8333, 0.1667, 0.3968], ["C", 0.1667, 0.6667, 0.3824], ["C", 0.3333, 0.0, 0.3824], ["C", 0.1667, 0.1667, 0.3824], ["C", 0.3333, 0.5, 0.3824], ["C", 0.5, 0.8333, 0.3824], ["C", 0.5, 0.3333, 0.3824], ["C", 0.6667, 0.6667, 0.3824], ["C", 0.8333, 0.0, 0.3824], ["C", 0.6667, 0.1667, 0.3824], ["C", 0.8333, 0.5, 0.3824], ["C", 0.0, 0.8333, 0.3824], ["C", 0.0, 0.3333, 0.3824], ["H", 0.1667, 0.6667, 0.3579], ["H", 0.3333, 0.0, 0.3579], ["H", 0.1667, 0.1667, 0.3579], ["H", 0.3333, 0.5, 0.3579], ["H", 0.5, 0.8333, 0.3579], ["H", 0.5, 0.3333, 0.3579], ["H", 0.6667, 0.6667, 0.3579], ["H", 0.8333, 0.0, 0.3579], ["H", 0.6667, 0.1667, 0.3579], ["H", 0.8333, 0.5, 0.3579], ["H", 0.0, 0.8333, 0.3579], ["H", 0.0, 0.3333, 0.3579], ["Si", 0.9963, 0.4969, 0.0011], ["Si", 0.1611, 0.8311, 0.9998], ["Si", 0.9981, 0.9999, 0.0031], ["Si", 0.1609, 0.3325, 0.9995], ["Si", 0.3298, 0.6606, 0.9995], ["Si", 0.3256, 0.1592, 0.9985], ["Si", 0.4928, 0.4935, 0.0004], ["Si", 0.6708, 0.8364, 0.9985], ["Si", 0.4967, 0.9994, 0.9993], ["Si", 0.6662, 0.3359, 0.9983], ["Si", 0.8353, 0.6669, 0.0002], ["Si", 0.8304, 0.1637, 0.0001], ["C", 0.1653, 0.6655, 0.0134], ["C", 0.3295, 0.996, 0.0142], ["C", 0.1657, 0.1689, 0.0145], ["C", 0.3284, 0.4965, 0.0151], ["C", 0.499, 0.8306, 0.0123], ["C", 0.4964, 0.3278, 0.0129], ["C", 0.665, 0.665, 0.0126], ["C", 0.8308, 0.9982, 0.0157], ["C", 0.6647, 0.1679, 0.0132], ["C", 0.831, 0.4986, 0.0145], ["C", 0.9978, 0.8323, 0.0157], ["C", 0.9966, 0.3316, 0.0147], ["Si", 0.1669, 0.6669, 0.0573], ["Si", 0.3325, 0.9993, 0.0573], ["Si", 0.1672, 0.168, 0.0576], ["Si", 0.3319, 0.499, 0.0577], ["Si", 0.4999, 0.8324, 0.0567], ["Si", 0.4992, 0.3314, 0.0569], ["Si", 0.6667, 0.6669, 0.0569], ["Si", 0.8324, 0.9993, 0.0581], ["Si", 0.6663, 0.1675, 0.0569], ["Si", 0.8325, 0.4991, 0.0576], ["Si", 0.9995, 0.8329, 0.0581], ["Si", 0.9995, 0.3328, 0.0577], ["C", 0.1667, 0.5, 0.0719], ["C", 0.3333, 0.8333, 0.0719], ["C", 0.1667, 1.0, 0.0719], ["C", 0.3333, 0.3333, 0.0719], ["C", 0.5, 0.6667, 0.0719], ["C", 0.5, 0.1667, 0.0719], ["C", 0.6667, 0.5, 0.0719], ["C", 0.8333, 0.8333, 0.0719], ["C", 0.6667, 1.0, 0.0719], ["C", 0.8333, 0.3333, 0.0719], ["C", 0.0, 0.6667, 0.0719], ["C", 0.0, 0.1667, 0.0719], ["Si", 0.1667, 0.5, 0.1153], ["Si", 0.3333, 0.8333, 0.1153], ["Si", 0.1667, 1.0, 0.1153], ["Si", 0.3333, 0.3333, 0.1153], ["Si", 0.5, 0.6667, 0.1153], ["Si", 0.5, 0.1667, 0.1153], ["Si", 0.6667, 0.5, 0.1153], ["Si", 0.8333, 0.8333, 0.1153], ["Si", 0.6667, 1.0, 0.1153], ["Si", 0.8333, 0.3333, 0.1153], ["Si", 0.0, 0.6667, 0.1153], ["Si", 0.0, 0.1667, 0.1153], ["C", 0.1667, 0.6667, 0.1297], ["C", 0.3333, 0.0, 0.1297], ["C", 0.1667, 0.1667, 0.1297], ["C", 0.3333, 0.5, 0.1297], ["C", 0.5, 0.8333, 0.1297], ["C", 0.5, 0.3333, 0.1297], ["C", 0.6667, 0.6667, 0.1297], ["C", 0.8333, 0.0, 0.1297], ["C", 0.6667, 0.1667, 0.1297], ["C", 0.8333, 0.5, 0.1297], ["C", 0.0, 0.8333, 0.1297], ["C", 0.0, 0.3333, 0.1297], ["Si", 0.1667, 0.6667, 0.173], ["Si", 0.3333, 0.0, 0.173], ["Si", 0.1667, 0.1667, 0.173], ["Si", 0.3333, 0.5, 0.173], ["Si", 0.5, 0.8333, 0.173], ["Si", 0.5, 0.3333, 0.173], ["Si", 0.6667, 0.6667, 0.173], ["Si", 0.8333, 0.0, 0.173], ["Si", 0.6667, 0.1667, 0.173], ["Si", 0.8333, 0.5, 0.173], ["Si", 0.0, 0.8333, 0.173], ["Si", 0.0, 0.3333, 0.173], ["C", 1.0, 0.5, 0.1872], ["C", 0.1667, 0.8333, 0.1872], ["C", 0.0, 0.0, 0.1872], ["C", 0.1667, 0.3333, 0.1872], ["C", 0.3333, 0.6667, 0.1872], ["C", 0.3333, 0.1667, 0.1872], ["C", 0.5, 0.5, 0.1872], ["C", 0.6667, 0.8333, 0.1872], ["C", 0.5, 1.0, 0.1872], ["C", 0.6667, 0.3333, 0.1872], ["C", 0.8333, 0.6667, 0.1872], ["C", 0.8333, 0.1667, 0.1872], ["Si", 1.0, 0.5, 0.2306], ["Si", 0.1667, 0.8333, 0.2306], ["Si", 0.0, 0.0, 0.2306], ["Si", 0.1667, 0.3333, 0.2306], ["Si", 0.3333, 0.6667, 0.2306], ["Si", 0.3333, 0.1667, 0.2306], ["Si", 0.5, 0.5, 0.2306], ["Si", 0.6667, 0.8333, 0.2306], ["Si", 0.5, 1.0, 0.2306], ["Si", 0.6667, 0.3333, 0.2306], ["Si", 0.8333, 0.6667, 0.2306], ["Si", 0.8333, 0.1667, 0.2306], ["C", 0.1667, 0.6667, 0.245], ["C", 0.3333, 0.0, 0.245], ["C", 0.1667, 0.1667, 0.245], ["C", 0.3333, 0.5, 0.245], ["C", 0.5, 0.8333, 0.245], ["C", 0.5, 0.3333, 0.245], ["C", 0.6667, 0.6667, 0.245], ["C", 0.8333, 0.0, 0.245], ["C", 0.6667, 0.1667, 0.245], ["C", 0.8333, 0.5, 0.245], ["C", 0.0, 0.8333, 0.245], ["C", 0.0, 0.3333, 0.245], ["H", 0.1667, 0.6667, 0.2695], ["H", 0.3333, 0.0, 0.2695], ["H", 0.1667, 0.1667, 0.2695], ["H", 0.3333, 0.5, 0.2695], ["H", 0.5, 0.8333, 0.2695], ["H", 0.5, 0.3333, 0.2695], ["H", 0.6667, 0.6667, 0.2695], ["H", 0.8333, 0.0, 0.2695], ["H", 0.6667, 0.1667, 0.2695], ["H", 0.8333, 0.5, 0.2695], ["H", 0.0, 0.8333, 0.2695], ["H", 0.0, 0.3333, 0.2695], ["O", 0.3325, 0.3686, 0.8626], ["O", 0.6553, 0.6948, 0.7122], ["O", 0.3869, 0.883, 0.7712], ["O", 0.5283, 0.4947, 0.7542], ["O", 0.0659, 0.3716, 0.7154], ["O", 0.0197, 0.8328, 0.7111], ["Be", 0.4329, 0.861, 0.6869], ["O", 0.9962, 0.498, 0.963], ["O", 0.9169, 0.5984, 0.9159], ["O", 0.824, 0.6841, 0.6653], ["Be", 0.9521, 0.3265, 0.7442], ["O", 0.1655, 0.4782, 0.8472], ["O", 0.5139, 0.384, 0.9087], ["O", 0.662, 0.3017, 0.6652], ["Be", 0.1484, 0.9886, 0.9522], ["Be", 0.6127, 0.1572, 0.6808], ["Be", 0.4618, 0.3678, 0.7281], ["Ti", 0.6073, 0.2338, 0.8738], ["Be", 0.1028, 0.2323, 0.9342], ["O", 0.331, 0.7045, 0.6664], ["O", 0.8266, 0.9941, 0.713], ["O", 0.4687, 0.4808, 0.9641], ["Be", 0.8104, 0.3951, 0.7835], ["O", 0.1236, 0.8269, 0.6632], ["O", 0.1437, 0.5189, 0.9117], ["Be", 0.5836, 0.5558, 0.9047], ["O", 0.0791, 0.6286, 0.7311], ["Be", 0.9911, 0.7477, 0.9381], ["O", 0.057, 0.9049, 0.9179], ["O", 0.0234, 0.6308, 0.8579], ["O", 0.8572, 0.6602, 0.9629], ["O", 0.5554, 0.1713, 0.914], ["Be", 0.8144, 0.8565, 0.7934], ["Ti", 0.9979, 0.7251, 0.7481], ["O", 0.2998, 0.85, 0.708], ["O", 0.0381, 0.4839, 0.6664], ["O", 0.8316, 0.362, 0.7497], ["Ti", 0.2526, 0.8921, 0.7988], ["O", 0.2304, 0.3997, 0.7662], ["O", 0.3812, 0.6708, 0.8716], ["O", 0.6703, 0.6112, 0.8744], ["Be", 0.4226, 0.5739, 0.9477], ["Be", 0.9701, 0.8285, 0.6765], ["Ti", 0.8036, 0.0408, 0.8467], ["O", 0.322, 0.5787, 0.7185], ["Be", 0.8953, 0.5545, 0.8829], ["O", 0.5662, 0.9167, 0.913], ["O", 0.661, 0.3776, 0.7884], ["Be", 0.1693, 0.8632, 0.6963], ["Be", 0.6669, 0.6212, 0.6816], ["O", 0.2187, 0.057, 0.8639], ["O", 0.9106, 0.4539, 0.8117], ["Ti", 0.6299, 0.6853, 0.8427], ["O", 0.946, 0.2274, 0.7704], ["Be", 0.5237, 0.8659, 0.769], ["Be", 0.0723, 0.3233, 0.8351], ["O", 0.5821, 0.3309, 0.7293], ["O", 0.8038, 0.5993, 0.7482], ["O", 0.5283, 0.5186, 0.665], ["O", 0.5295, 0.6507, 0.9206], ["Be", 0.7362, 0.6995, 0.7427], ["Be", 0.2323, 0.4037, 0.7289], ["Be", 0.2607, 0.9353, 0.8644], ["Be", 0.8703, 0.0315, 0.9511], ["Be", 0.1751, 0.0461, 0.7681], ["Be", 0.5403, 0.3256, 0.8108], ["O", 0.1453, 0.3457, 0.9607], ["O", 0.1665, 0.3211, 0.6649], ["Be", 0.6799, 0.8445, 0.6994], ["O", 0.668, 0.0054, 0.7622], ["O", 0.0015, 0.0042, 0.9656], ["O", 0.0646, 0.7292, 0.7952], ["O", 0.3296, 0.9017, 0.8352], ["O", 0.4446, 0.5842, 0.8232], ["Be", 0.3101, 0.8904, 0.7422], ["O", 0.6829, 0.3665, 0.9595], ["O", 0.6673, 0.1459, 0.7121], ["O", 0.8473, 0.8466, 0.7592], ["O", 0.9813, 0.9802, 0.6639], ["O", 0.5438, 0.8545, 0.7118], ["Be", 0.6762, 0.0184, 0.7263], ["Be", 0.8742, 0.37, 0.8419], ["Be", 0.8087, 0.0899, 0.7797], ["O", 0.1319, 0.2387, 0.8165], ["O", 0.5085, 0.0036, 0.6651], ["O", 0.9075, 0.2449, 0.8435], ["Be", 0.6489, 0.4448, 0.757], ["O", 0.2113, 0.2264, 0.9111], ["Be", 0.1399, 0.5001, 0.9483], ["O", 0.496, 0.7094, 0.7648], ["Ti", 0.4104, 0.5097, 0.7828], ["O", 0.3154, 0.6267, 0.9614], ["O", 0.7572, 0.7229, 0.8134], ["Be", 0.5496, 0.0384, 0.9318], ["O", 0.8798, 0.1744, 0.6644], ["O", 0.3129, 0.325, 0.7149], ["O", 0.2916, 0.8411, 0.8881], ["O", 0.8194, 0.9971, 0.8062], ["O", 0.4091, 0.3436, 0.8026], ["O", 0.4939, 0.0023, 0.9628], ["Be", 0.0948, 0.2345, 0.7778], ["Ti", 0.1801, 0.5954, 0.7002], ["Be", 0.6008, 0.8086, 0.9316], ["O", 0.6248, 0.0804, 0.8614], ["Be", 0.3288, 0.5161, 0.8512], ["O", 0.4979, 0.2443, 0.8423], ["Be", 0.8632, 0.0224, 0.677], ["O", 0.1378, 0.8364, 0.9624], ["O", 0.8344, 0.1463, 0.9637], ["Be", 0.9315, 0.9906, 0.7398], ["Be", 0.2745, 0.2747, 0.6819], ["O", 0.079, 0.0999, 0.7565], ["O", 0.6991, 0.8623, 0.9602], ["Ti", 0.4776, 0.8722, 0.8756], ["O", 0.2399, 0.0592, 0.8008], ["Be", 0.6932, 0.281, 0.7295], ["Be", 0.3569, 0.323, 0.8958], ["Ti", 0.1828, 0.6201, 0.879], ["Be", 0.999, 0.6122, 0.8217], ["O", 0.3201, 0.1782, 0.6652], ["Be", 0.0234, 0.3228, 0.6793], ["O", 0.9245, 0.9954, 0.8631], ["O", 0.956, 0.1034, 0.9193], ["Ti", 0.0621, 0.0439, 0.895], ["O", 0.7898, 0.3915, 0.8694], ["O", 0.1907, 0.9209, 0.7537], ["O", 0.7018, 0.8722, 0.6639], ["O", 0.2956, 0.1307, 0.9618], ["Be", 0.8576, 0.5158, 0.9484], ["Ti", 0.2824, 0.2176, 0.8337], ["Be", 0.4854, 0.6969, 0.7284], ["Be", 0.5597, 0.3038, 0.9335], ["O", 0.6311, 0.8568, 0.8526]]}, "definitions": "The barrier for holes is the channel's valence edge less the insulator's, and that for electrons is the insulator's conduction edge less the channel's. By our own rule, the glass's valence edge passes over one filled level for every 20 anions, which in oxides usually puts it 0.2 to 0.7 eV under the highest, and with nitrogen can put it further. Its conduction edge passes over up to as many empty levels that are spread over fewer than ten atoms.", "run_times": ["r²SCAN and HSE06 on the channel's crystal (8 atoms): 8 s on 16 vCPUs (Intel Xeon).", "melt, quench and vibrations of the glass with PET-MAD, 6 runs (132 atoms): 2,782 to 10,249 s each on 4 vCPUs (AMD EPYC).", "r²SCAN relaxation of the glass in the DFT code, 6 runs (132 atoms): 163 to 365 s each on 16 vCPUs (AMD EPYC, Intel Xeon).", "levels of the glass in the DFT code, once with HSE06 and twice with dielectric-dependent PBE0, 6 runs (132 atoms): 193 to 381 s each on 16 vCPUs (AMD EPYC).", "melt and quench of the insulator on the channel with PET-MAD, 10 runs (301 atoms): 972 to 2,276 s each on 16 vCPUs (AMD EPYC).", "r²SCAN relaxation of the stack in the DFT code, 10 runs (397 atoms): 148 to 316 s each on 16 vCPUs (AMD EPYC, Intel Xeon)."]}